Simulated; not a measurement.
{"formula": "CuIrO4", "space_group": "Cmmm", "property": "surface energy and work function", "of": {"face": "(0 1 0)", "termination": "O, with CuIrO2 at 1.23 Å beneath it as cut"}, "method": {"name": "r²SCAN on a slab", "program": "dft", "known_error": "In our r²SCAN tests on four faces of Fe and Ni, work functions were 0.25 to 1.0 eV too low, and Fe's mean surface energy matched measurement; other magnets' are untested."}, "notes": ["The slab was started in the crystal's magnetic order, and no other was tried at the face.", "The surface stress is rough: in our test on one face of a metal, it went from 0.8 to 1.9 N/m with the mesh and the thickness.", "The moments are sizes, for each element's outermost atoms, however deep those lie. Each is within a sphere whose radius is about 0.4 of its atom's shortest bond, so a change in that bond at the face changes the value by that alone.", "The cut breaks 10.3 Cu–O (1.94 Å) bonds per nm², for the two new faces together.", "The slab is bare and stoichiometric. A learned potential (PET-OMat) chose its cut and starting positions, from which r²SCAN relaxed it. A reconstruction may have been missed, and no other thickness was tried.", "The values leave out spin–orbit coupling.", "The remaining notes are on the crystal's structure and ground state.", "r²SCAN binds monovalent Cu in oxides too weakly against divalent Cu and the metal, by about 0.1 eV for each Cu atom in our test against measurement. So it makes Cu₂O unstable against CuO and Cu, though the real one is stable.", "Without a U, r²SCAN can turn an insulating oxide or halide with moments into a metal.", "The magnetic orders were compared without spin–orbit coupling, which is strong on Ir, and can change which is lowest.", "r²SCAN can give a metal moments that are too large, or that the real one lacks, and can choose the wrong order."], "structure": {"cell": {"a": 6.246, "b": 6.329, "c": 3.103}, "sites": [["Cu", "2a", 0, 0, 0], ["Ir", "2c", 0.5, 0, 0.5], ["O", "4h", 0.203, 0, 0.5], ["O", "4i", 0, 0.3064, 0]], "relaxed_in": "r²SCAN", "starting_structure": "a calculated one, made by putting other elements into a structure from the Materials Project or the Crystallography Open Database and relaxing it with the learned potential PET-OMat", "slab": {"atoms": 24, "thickness_A": 12.7, "surface_cell": {"a": 3.1, "b": 6.25, "gamma": 90.0}}}, "values": {"surface_energy_J_per_m2": 0.62, "work_function_eV": 7.21, "tensile_surface_stress_averaged_over_directions_N_per_m": 4.1, "outer_atoms_move_out_from_slab_middle_A": {"O": 0.06}, "moment_within_spheres_of_topmost_atoms_μB": {"Cu": 0.34, "Ir": 0.23}, "their_moment_within_spheres_in_the_crystal_μB": {"Cu": 0.66, "Ir": 0.42}}, "ground_state": {"method": "r²SCAN", "program": "dft", "energy_above_hull_meV_per_atom": 21, "magnetic_order": "antiferromagnetic"}, "notes_on_the_results": {"notes": ["The remaining notes are on the crystal's structure and ground state.", "Another structure of this formula, one from Alexandria in space group I4_1md, lies 9 meV per atom below the crystal."]}, "run_times": {"this_property": ["The learned potential PET-OMat, first guess at the structure, which DFT may not use (12 atoms): 10 s on 4 vCPUs (AMD EPYC).", "The learned potential PET-OMat, screening and relaxations of candidate slabs, 3 runs (at most 96 atoms): from 47 s (1 face) to 6.5 min (13 faces) on 16 vCPUs (AMD EPYC), summing to 9.1 min.", "r²SCAN relaxation in a fixed cell, 3 runs (spin-polarised, cell with vacuum): from 55 s (24 atoms, 72 k-points, 5 steps) to 7.0 min (72 atoms, 36 k-points, 6 steps) on 16 vCPUs (AMD EPYC), summing to 8.9 min.", "r²SCAN single point, 6 runs (spin-polarised): from 20 s (12 atoms, 1,782 k-points) to 7.1 min (72 atoms, 81 k-points, cell with vacuum) on 16 vCPUs (AMD EPYC), summing to 12 min.", "Together these used 7.9 vCPU-hours.", "These runs were for 3 cuts of its faces together."]}}